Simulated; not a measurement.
{"formula": "Ba2InGaO5", "space_group": "Imma", "property": "point defect", "of": {"defect": "Ga on In's site"}, "method": {"name": "DD-RSH-CAM supercell at one k-point, with the atoms held where r²SCAN left them after a search in PBEsol, and corrected for its size", "program": "VASP 6.6.1, with our DFT code for the band gap and the permittivities, and pydefect 0.10.1 for the correction", "known_error": "This sort of defect wasn't checked systematically, but donors' levels deeper than 0.1 eV were 0.4 eV from measured ones on average, and anion vacancies' 0.2 eV."}, "notes": ["Charges from +2 to −2 were calculated, in a supercell of 90 atoms whose images lie 12.2 Å apart. There, at one mean-value k-point, away from Γ, VASP relaxed 17 defect structures with PBEsol, and then, with r²SCAN, the best at each charge that the defect held. A relaxation stops, often at its first step in the second functional, once it is predicted to gain under 4 meV more in the first or 8 meV in the second, and that gain is counted. One that runs out of steps may have up to 50 meV left. The size correction (after Kumagai and Oba) uses a static permittivity of 14.2 to 20.0 by axis.", "An electron that might trap itself beside it wasn't sought. This Ga has no valence electron left to give once the defect's charge is 0, so at +2 the further holes are on the host's atoms. Only the nearest neighbours are listed, so longer bonds may be left out.", "In our tests on nine oxides of Zn, Cd or main-group metals, DD-RSH-CAM's gap was always wider than the measured one, by 0.7 eV on average. So this gap may be too wide, and levels may lie nearer one edge or both than is given.", "The remaining notes are on the crystal's structure and ground state.", "The gap of an oxide of Zn, Cd, In or tetravalent Sn in r²SCAN is often half the real one."], "caution": "Some of these results are doubtful; see the notes after them.", "structure": {"cell": {"a": 5.939, "b": 15.535, "c": 6.136}, "sites": [["Ba", "8h", 0, 0.1191, 0.5057], ["In", "4a", 0, 0, 0], ["Ga", "4e", 0, 0.25, 0.0651], ["O", "4c", 0.25, 0.25, 0.25], ["O", "8g", 0.25, 0.0113, 0.25], ["O", "8h", 0, 0.1459, 0.9296]], "relaxed_in": "r²SCAN", "starting_structure": "a calculated one from the Materials Project"}, "values": {"host_band_gap_eV": 4.13, "stable_charges": [2, 0], "further_charges_may_be_stable": true, "transition_levels": [{"charges": "+2/0", "above_valence_band_eV": 0.9, "below_conduction_band_eV": 3.23}]}, "ground_state": {"method": "r²SCAN", "program": "our DFT code", "energy_above_hull_meV_per_atom": 0, "magnetic_order": "none"}, "notes_on_the_results": {"notes": ["VASP then ran DD-RSH-CAM on three of the defect's structures and on the perfect cell, with the atoms held. Those are the states that were stable in r²SCAN or might become so, and the hybrid hasn't tested any other charge. The valence-band top is the perfect cell's highest level, moved by r²SCAN's step from its k-point to the true top, and the gap of 4.1 eV is DD-RSH-CAM's by our DFT code. DD-RSH-CAM's share of exact exchange falls from 100% at short range to 25% at long range, which is the inverse of the crystal's electronic permittivity, and is half way between at 0.3 Å.", "As the Fermi level rises through the gap, the defect's charge goes from +2 to 0. (+2/0) lies 0.90 eV above the valence-band top and 3.23 eV below the conduction-band bottom. It takes more than one electron at once, but there the charge +1 lies 0.08 eV higher, so near that a negative U isn't shown. No negative state was found to be stable in the gap.", "Counting from the valence-band top, the study from r²SCAN's energies, in HSE06's gap of 2.9 eV, has (+1/0) at 0.28 eV. That puts (+1/0) 2.63 eV below HSE06's conduction-band bottom. That study's energy at a charge of +1 isn't plain r²SCAN's, whose self-interaction tends to spread a carrier. The trapped hole's energy is taken from its orbital, as calculated in the same structure without that carrier.", "At a charge of 0, it has 6 O at 2.00 to 2.32 Å, where In had 6 O at 2.14 to 2.31 Å. At a charge of +2, it has 5 O at 1.82 to 2.30 Å, where In had 6 O at 2.14 to 2.31 Å (of which 1 O is now 2.43 Å away), and lies 0.4 Å off the site, and one O atom has moved 1.6 Å off its site, and two O have formed a bond of 1.51 Å.", "At a charge of +2, DD-RSH-CAM leaves a force of 1.3 eV/Å, net of any in the perfect cell, on an atom, so that state might gain up to some tenths of an eV by relaxing.", "The remaining notes are on the crystal's structure and ground state.", "The crystal's relaxation began in space group Ima2 with 18 atoms in the primitive cell, and ended within 0.03 Å of the higher symmetry of space group Imma."]}, "run_times": {"this_property": ["Our DFT code, r²SCAN DFPT permittivity and Born charges with their ground state (18 atoms, 64 k-points, further k-points of its own for the field's response): 46 s on 16 vCPUs (Intel Xeon).", "Our DFT code, RPA@r²SCAN dielectric matrix at one q-point with its ground state (18 atoms, 4 k-points, 1,181 empty bands, 150 eV screening cutoff): 39 s on 16 vCPUs (AMD EPYC).", "Our DFT code, DD-RSH-CAM single point (18 atoms, 32 k-points): 95 s on 16 vCPUs (AMD EPYC).", "Our DFT code, r²SCAN single point, 2 runs (18 atoms): 20 s (32 k-points) and 43 s (144 k-points) on 4 vCPUs (AMD EPYC).", "Our DFT code, HSE06 single point (18 atoms, 32 k-points): 62 s on 16 vCPUs (AMD EPYC).", "Our DFT code, r²SCAN single point with band energies (18 atoms, 64 k-points, bands at 4 k-points): 27 s on 4 vCPUs (AMD EPYC).", "Our DFT code, r²SCAN DFPT Γ-point phonons, permittivity and Born charges with their ground state (18 atoms, 64 k-points, further k-points of its own for the field's response): 2.1 min on 16 vCPUs (Intel Xeon).", "pydefect, finite-size charge corrections, 23 runs: 2 to 6 s each on 4 vCPUs, summing to 66 s.", "Its runs, timed or not, include those on the perfect crystal, and the semilocal search for the defect's structures."]}}